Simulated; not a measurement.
{"formula": "C4H7N8NaO3", "space_group": "P-1", "property": "electric field gradients and quadrupole couplings", "method": {"name": "r²SCAN+rVV10", "program": "dft", "known_error": "In our tests on 74 crystals, 83 quadrupole couplings of various elements lay typically 10% from the measured ones, and within 25% four times in five, though small ones can be far off."}, "notes": ["The gradients are for atoms at rest. Vzz is the tensor's principal value of largest size. A coupling is the size of eQVzz/h, for the isotope's tabulated quadrupole moment Q (Stone, IAEA, INDC(NDS)-0833, 2021). A site's number counts its element's sites in the structure's order.", "Our tests had no ²H, and no ¹⁴N in a molecule. Where water or a CH₃, NH₃ or NH₄ group turns, a measured coupling is an average, and can be far smaller.", "The remaining notes are on the crystal's structure and ground state.", "The gap in r²SCAN+rVV10 is typically 20 to 30% too narrow, by our tests."], "caution": "Some of these results are doubtful; see the notes after them.", "values": {"sites": {"Na": {"Vzz_1e21_V_per_m2": 0.59, "asymmetry": 0.68, "Vzz_axis": "at 85° to its shortest bond (to O)", "isotope": "23Na", "quadrupole_coupling_size_MHz": 1.48, "highest_NQR_line_MHz": 0.796}, "C1": {"Vzz_1e21_V_per_m2": -1.07, "asymmetry": 0.16}, "C2": {"Vzz_1e21_V_per_m2": 3.23, "asymmetry": 0.13}, "C3": {"Vzz_1e21_V_per_m2": -1.93, "asymmetry": 0.06}, "C4": {"Vzz_1e21_V_per_m2": 0.83, "asymmetry": 0.99}, "O1": {"Vzz_1e21_V_per_m2": -12.7, "asymmetry": 0.76, "isotope": "17O", "quadrupole_coupling_size_MHz": 7.86, "highest_NQR_line_MHz": 2.16}, "O2": {"Vzz_1e21_V_per_m2": -13.1, "asymmetry": 0.91, "isotope": "17O", "quadrupole_coupling_size_MHz": 8.11, "highest_NQR_line_MHz": 2.18}, "O3": {"Vzz_1e21_V_per_m2": -14.9, "asymmetry": 0.81, "isotope": "17O", "quadrupole_coupling_size_MHz": 9.22, "highest_NQR_line_MHz": 2.52}, "N1": {"Vzz_1e21_V_per_m2": -8.48, "asymmetry": 0.78, "isotope": "14N", "quadrupole_coupling_size_MHz": 4.19, "highest_NQR_line_MHz": 3.96}, "N2": {"Vzz_1e21_V_per_m2": -9.38, "asymmetry": 0.19, "isotope": "14N", "quadrupole_coupling_size_MHz": 4.64, "highest_NQR_line_MHz": 3.7}, "N3": {"Vzz_1e21_V_per_m2": 4.97, "asymmetry": 0.72, "isotope": "14N", "quadrupole_coupling_size_MHz": 2.46, "highest_NQR_line_MHz": 2.29}, "N4": {"Vzz_1e21_V_per_m2": -4.79, "asymmetry": 0.63, "isotope": "14N", "quadrupole_coupling_size_MHz": 2.37, "highest_NQR_line_MHz": 2.15}, "N5": {"Vzz_1e21_V_per_m2": -8.12, "asymmetry": 0.43, "isotope": "14N", "quadrupole_coupling_size_MHz": 4.01, "highest_NQR_line_MHz": 3.45}, "N6": {"Vzz_1e21_V_per_m2": -8.59, "asymmetry": 0.36, "isotope": "14N", "quadrupole_coupling_size_MHz": 4.24, "highest_NQR_line_MHz": 3.56}, "N7": {"Vzz_1e21_V_per_m2": -8.63, "asymmetry": 0.51, "isotope": "14N", "quadrupole_coupling_size_MHz": 4.26, "highest_NQR_line_MHz": 3.75}, "N8": {"Vzz_1e21_V_per_m2": -7.68, "asymmetry": 0.75, "isotope": "14N", "quadrupole_coupling_size_MHz": 3.79, "highest_NQR_line_MHz": 3.56}, "H1": {"Vzz_1e21_V_per_m2": 2.2, "asymmetry": 0.2, "isotope": "2H", "quadrupole_coupling_size_MHz": 0.152, "highest_NQR_line_MHz": 0.122}, "H2": {"Vzz_1e21_V_per_m2": 2.79, "asymmetry": 0.18, "isotope": "2H", "quadrupole_coupling_size_MHz": 0.193, "highest_NQR_line_MHz": 0.153}, "H3": {"Vzz_1e21_V_per_m2": 3.51, "asymmetry": 0.12, "isotope": "2H", "quadrupole_coupling_size_MHz": 0.243, "highest_NQR_line_MHz": 0.19}, "H4": {"Vzz_1e21_V_per_m2": 2.82, "asymmetry": 0.2, "isotope": "2H", "quadrupole_coupling_size_MHz": 0.195, "highest_NQR_line_MHz": 0.156}, "H5": {"Vzz_1e21_V_per_m2": 3.54, "asymmetry": 0.14, "isotope": "2H", "quadrupole_coupling_size_MHz": 0.245, "highest_NQR_line_MHz": 0.192}, "H6": {"Vzz_1e21_V_per_m2": 3.62, "asymmetry": 0.12, "isotope": "2H", "quadrupole_coupling_size_MHz": 0.25, "highest_NQR_line_MHz": 0.195}, "H7": {"Vzz_1e21_V_per_m2": 4.28, "asymmetry": 0.11, "isotope": "2H", "quadrupole_coupling_size_MHz": 0.295, "highest_NQR_line_MHz": 0.23}}}, "structure": {"cell": {"a": 6.288, "b": 7.208, "c": 10.419, "alpha": 109.17, "beta": 101.6, "gamma": 94.66}, "sites": [["Na", "2i", 0.0627, 0.1878, 0.438], ["C", "2i", 0.1807, 0.7347, 0.8356], ["C", "2i", 0.1904, 0.9535, 0.8798], ["C", "2i", 0.2152, 0.6046, 0.9089], ["C", "2i", 0.2837, 0.6306, 0.055], ["O", "2i", 0.1288, 0.0288, 0.7886], ["O", "2i", 0.2497, 0.9505, 0.5161], ["O", "2i", 0.3859, 0.2798, 0.3811], ["N", "2i", 0.1106, 0.4353, 0.681], ["N", "2i", 0.1176, 0.6225, 0.6969], ["N", "2i", 0.168, 0.4224, 0.8081], ["N", "2i", 0.2625, 0.0605, 0.0144], ["N", "2i", 0.2888, 0.4797, 0.1035], ["N", "2i", 0.3512, 0.805, 0.1599], ["N", "2i", 0.3607, 0.5642, 0.241], ["N", "2i", 0.398, 0.759, 0.2747], ["H", "2i", 0.1654, 0.2811, 0.8162], ["H", "2i", 0.2648, 0.2114, 0.0447], ["H", "2i", 0.3096, 0.892, 0.4347], ["H", "2i", 0.3091, -0.0032, 0.0881], ["H", "2i", 0.3938, 0.391, 0.3472], ["H", "2i", 0.3689, 0.0471, 0.5878], ["H", "2i", 0.5355, 0.2569, 0.4044]], "relaxed_in": "r²SCAN+rVV10", "starting_structure": "a measured one from the Crystallography Open Database"}, "ground_state": {"method": "r²SCAN+rVV10", "program": "dft", "energy_above_hull_meV_per_atom": 183, "magnetic_order": "none"}, "notes_on_the_results": {"notes": ["Where the asymmetry is near 1, Vzz's sign and axis say little.", "The remaining notes are on the crystal's structure and ground state.", "The crystal's relaxation moved far from the starting structure.", "Its volume ends 9% smaller and its cell's a ends 7% shorter than in the measured structure from which it began. The calculation leaves out thermal and zero-point expansion."]}, "run_times": {"this_property": ["r²SCAN+rVV10 single point with electric field gradients (46 atoms, 96 k-points): 50 s on 16 vCPUs (AMD EPYC)."]}}